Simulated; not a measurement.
{"formula": "Ta14VW", "space_group": "Cmmm", "property": "orbital make-up of the electronic states", "method": {"name": "r²SCAN, with Löwdin's projections of the states", "program": "our DFT code", "known_error": "In our tests on 61 crystals, our DFT code and VASP agreed within 0.05 eV on a centre and 1 point on a share nine times in ten, but another choice of orbitals often changes a share by 10 to 60% of itself, and typically moves a centre by 0.1 eV, or by 0.3 for an early metal's d and 0.7 for a metal's p."}, "notes": ["Our DFT code projects the states on free atoms' orbitals, made orthogonal by Löwdin's method, and our own script averages over energy, so counts and shares are approximate.", "A shell's centre is the mean energy of the middle 80% of its filled states, over all its element's atoms, and its marks are the means around their 10% and 90% points. Its count includes its share of the bonds, so a formally empty shell has one too.", "Energies are from the Fermi level, and states are counted down to −17 eV. A shell may have gaps between its marks, so its centre is a mean and needn't be a level. Weight in a distant band can pull a mark far out, and the centre too.", "Densities of states are of both spins, and are converged to about 5%, except beside narrow peaks and in dips. Those at the Fermi level are averaged over about 0.1 eV, so beside a steep edge they take in its tail.", "The rest of the states lies in shells that aren't named, such as most elements' outer s, or in no orbital, as between the atoms. Most metals' empty p shells aren't projected on, so their neighbours' counts and shares take in part of that weight.", "These states are calculated without spin–orbit coupling, which would split Ta 5d and W 5d.", "The remaining notes are on the crystal's structure and ground state.", "r²SCAN can give a metal moments that are too large, or that the real one lacks, and can choose the wrong order."], "values": {"filled_shells": {"Ta 5d": {"electrons_per_atom": 4.0, "centre_eV": -1.79, "lower_mark_eV": -3.9, "upper_mark_eV": -0.4}, "V 3d": {"electrons_per_atom": 3.8, "centre_eV": -1.46, "lower_mark_eV": -3.3, "upper_mark_eV": -0.3}, "W 5d": {"electrons_per_atom": 5.1, "centre_eV": -1.96, "lower_mark_eV": -3.8, "upper_mark_eV": -0.5}}, "states_at_the_fermi_level_per_eV_per_atom": 1.05, "mean_states_per_eV_per_atom_in_ranges_from_the_fermi_level": {"−1.5 to 0 eV": 1.45, "−0.3 to 0 eV": 1.28, "0 to 0.3 eV": 0.97, "0 to 1.5 eV": 0.58}, "shares_at_the_fermi_level_percent": {"Ta 5d": 75, "V 3d": 6, "W 5d": 3, "the rest": 16}, "states_at_the_fermi_level_per_eV_per_atom_of_its_element": {"Ta 5d": 0.9, "V 3d": 1.03, "W 5d": 0.52}}, "structure": {"cell": {"a": 6.549, "b": 9.296, "c": 9.293}, "sites": [["Ta", "2a", 0, 0, 0], ["Ta", "2b", 0.5, 0, 0], ["Ta", "4e", 0.25, 0.25, 0], ["Ta", "4f", 0.25, 0.25, 0.5], ["Ta", "8n", 0, 0.2516, 0.2491], ["Ta", "8o", 0.2483, 0, 0.259], ["V", "2c", 0.5, 0, 0.5], ["W", "2d", 0, 0, 0.5]], "relaxed_in": "r²SCAN", "starting_structure": "a calculated one from the Alexandria database"}, "ground_state": {"method": "r²SCAN", "program": "our DFT code", "energy_above_hull_meV_per_atom": 30, "magnetic_order": "antiferromagnetic"}, "notes_on_the_results": {"notes": ["Within 1.5 eV of the Fermi level the density of states, per eV and atom and averaged over about 0.1 eV, is highest (1.73) at −1.45 eV. It stays above half of that from −1.88 to +0.28 eV, which reaches beyond those 1.5 eV. Within 1.5 eV of the Fermi level it is lowest (0.27) at +1.25 eV."]}, "run_times": {"this_property": ["Our DFT code, r²SCAN single point with density of states (32 atoms, 112 k-points, 504-point k-mesh for the density of states, spin-polarised): 11 min on 16 vCPUs (Intel Xeon)."]}}